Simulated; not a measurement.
{"formula": "Rh2O3", "space_group": "Pbcn", "property": "point defect", "of": {"defect": "C on O's site", "site": ["O", "4c", 0, 0.5511, 0.25]}, "method": {"name": "r²SCAN supercell at one k-point, searched from several starting structures in PBEsol, corrected for its size, and set against HSE06's band edges", "program": "VASP 6.6.1, with our DFT code for the band edges and the permittivity, and pydefect 0.10.1 for the correction", "known_error": "Twenty-four acceptors' levels were 0.26 eV from measured ones on average, and mostly too deep; formation energies were 0.5 eV off for Schottky and Frenkel pairs, nearly all in halides, and a like calculation of neutral oxygen vacancies was 0.8 eV off."}, "notes": ["O₂ is taken as no richer than at 1000 K and 1 bar, and all else is at 0 K.", "The remaining notes are on the crystal's structure and ground state.", "The measured crystal that matches it was made under high pressure, and may be only metastable at normal pressure."], "caution": "Some of these results are doubtful; see the notes after them.", "structure": {"cell": {"a": 7.265, "b": 5.183, "c": 5.389}, "sites": [["Rh", "8d", 0.1063, 0.2497, 0.0308], ["O", "4c", 0, 0.5511, 0.25], ["O", "8d", 0.1512, 0.1062, 0.3872]], "relaxed_in": "r²SCAN", "starting_structure": "a measured one from the Crystallography Open Database"}, "values": {"host_band_gap_eV": 2.54, "stable_charges": [0, -1, -2], "further_charges_may_be_stable": true, "transition_levels": [{"charges": "0/-1", "above_valence_band_eV": 1.47, "below_conduction_band_eV": 1.07}, {"charges": "-1/-2", "above_valence_band_eV": 1.67, "below_conduction_band_eV": 0.88}], "formation_energy_with_fermi_level_at_valence_band_top_eV": {"0": 3.17, "-1": 4.64, "-2": 6.3}, "formation_energy_with_fermi_level_in_mid_gap_eV": 3.17, "growth_for_these_energies": {"favours_the_defect": "most", "chemical_potentials_from_elements_at_0_K_eV": {"C": -1.11, "O": -1.49}, "in_equilibrium_with": ["elemental Rh", "solid CO₂ from the Materials Project"]}, "unpaired_electrons": {"0": 0, "-1": 1, "-2": 0}, "capture_of_a_carrier": {"charge_before": -1, "captures": "hole", "zero_phonon_line_eV": 1.47, "relaxation_energy_eV": 0.25, "mean_phonon_energy_meV": 46, "huang_rhys_factor": 5.4, "classical_barrier_to_nonradiative_capture_eV": 1.5, "emission_peak_if_radiative_eV": 1.22, "emission_width_at_300_K_eV": 0.3}}, "ground_state": {"method": "r²SCAN", "program": "our DFT code", "energy_above_hull_meV_per_atom": 0, "magnetic_order": "none"}, "notes_on_the_results": {"notes": ["Charges from 0 to −2 were calculated, in a supercell of 80 atoms whose images lie 10.4 Å apart. There, at one mean-value k-point, away from Γ, VASP relaxed ten defect structures with PBEsol, and then, with r²SCAN, the best at each charge that the defect held. A relaxation stops, often at its first step in the second functional, once it is predicted to gain under 4 meV more in the first or 8 meV in the second, and that gain is counted. One that runs out of steps may have up to 50 meV left. The size correction (after Kumagai and Oba) uses a static permittivity of 15.7 to 18.1 by axis. Of two sites it is on the one that is lowest at a charge of −2, by 0.01 eV in PBEsol. Its other charges were started only there, and on another site its levels may differ.", "Aligned by the mean electrostatic potential, HSE06's valence-band top lies 1.01 eV below r²SCAN's, and its conduction-band bottom 0.59 eV above r²SCAN's, whose gap is 0.94 eV with the supercell's settings. Unless it is said below, a deep level stays put while those edges move, so its depth changes by that edge's shift.", "At a charge of −2, it has 4 Rh at 1.92 to 2.01 Å, where O had 4 Rh at 1.99 to 2.11 Å. At a charge of −1, with one unpaired electron and 55% of the atoms' spin on two Rh, it has 4 Rh at 1.89 to 2.13 Å, where O had 4 Rh at 1.99 to 2.11 Å. At a charge of 0, it has 3 Rh at 1.85 to 1.93 Å, where O had 4 Rh at 1.99 to 2.11 Å (of which 1 Rh is now 2.35 Å away), and lies 0.3 Å off the site.", "At a charge of −1 the defect can capture a hole from the valence-band top, which frees 1.47 eV. The atoms then move, by 1.2 amu^½ Å in mass-weighted distance, and give 0.25 eV to phonons, so the emission peaks at 1.22 eV. By the forces that set off that motion, the phonons' mean energy is 46 meV, and so the Huang–Rhys factor is 5.4. That makes the band 0.25 eV wide at half its height in the cold, and 0.30 eV at 300 K. The two states' parabolas cross 1.5 eV up, which is the classical barrier to capture without light. Any error in HSE06's gap passes into these energies. Stiff modes rule the phonons' mean energy, so the Huang–Rhys factor is a lower bound. In our tests in GaN, this method's emission peaks were 0.15 to 0.9 eV too low.", "No run was made at a positive charge, since the search stops where PBEsol shows no level of the defect's own for more holes, so such a state isn't ruled out.", "The charge −1 is stable by only 0.10 eV, which is within this method's error, so it may not be stable at all. Only the nearest neighbours are listed, so longer bonds may be left out. In such a compound of Rh, HSE06's gap may be too wide as well as too narrow, and the levels' depths err with it. The edges' error also passes into the formation energies of charged states, and of those with a shallow or localised carrier.", "The remaining notes are on the crystal's structure and ground state.", "In our tests on compounds of Rh, Ir, Pd, Pt or Au with oxygen or a halogen, so narrow a gap in r²SCAN was typically 45 to 65% narrower than HSE06's, which may itself be too wide."]}, "run_times": {"this_property": ["Our DFT code, r²SCAN single point (20 atoms, 54 k-points): 7 s on 4 vCPUs (AMD EPYC).", "Our DFT code, HSE06 single point with band energies (20 atoms, 90 k-points, bands at 4 k-points): 3.0 min on 16 vCPUs (AMD EPYC).", "Our DFT code, r²SCAN single point with band energies (20 atoms, 96 k-points, bands at 4 k-points): 13 s on 4 vCPUs (AMD EPYC).", "Our DFT code, r²SCAN DFPT Γ-point phonons, permittivity and Born charges with their ground state (20 atoms, 120 k-points, further k-points of its own for the field's response): 73 s on 16 vCPUs (AMD EPYC).", "pydefect, finite-size charge corrections, 10 runs: 2 s each on 4 vCPUs (AMD EPYC), summing to 20 s.", "Its runs, timed or not, include those on the perfect crystal, and any on an element, but not those behind its hull of competing phases."]}}